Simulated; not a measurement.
{"formula": "Sc3ZrAl8", "space_group": "R3m", "property": "surface energy and work function", "of": {"face": "(1 0 -1 1)", "terminations": ["Sc, with 3 Al at 0.28 Å, Sc at 0.57 Å, Al at 1.42 Å and Zr at 2.27 Å beneath it as cut", "Al, with Sc at 0.85 Å, 3 Al at 1.14 Å and Zr at 1.42 Å beneath it as cut"]}, "method": {"name": "r²SCAN on a slab", "program": "dft", "known_error": "In our r²SCAN tests, work functions were 0.2 eV too low on average and up to 0.7 (37 faces of 16 crystals), and five elements' mean surface energies within 21% of measurement; compounds' are untested."}, "notes": ["The surface stress is rough: in our test on one face of a metal, it went from 0.8 to 1.9 N/m with the mesh and the thickness.", "The cut breaks 25.5 Sc–Al (3.12 to 3.14 Å), 14.9 Al–Al (2.65 to 2.67 Å), 6.4 Zr–Al (3.12 to 3.13 Å), 4.2 Sc–Sc (3.27 Å) and 2.1 Sc–Zr (3.26 Å) bonds per nm², for the two new faces together.", "The slab's two sides differ, so its energy and stress are their means, and any pair of numbers is in the order of the terminations.", "The slab is bare and stoichiometric. A learned potential (PET-OMat) chose its cut and starting positions, from which r²SCAN relaxed it, with its middle held. A reconstruction may have been missed, and no other thickness was tried."], "structure": {"cell": {"a": 5.33, "c": 26.115}, "sites": [["Sc", "3a", 0, 0, 0], ["Sc", "3a", 0, 0, 0.1249], ["Sc", "3a", 0, 0, 0.5002], ["Zr", "3a", 0, 0, 0.6251], ["Al", "3a", 0, 0, 0.3127], ["Al", "3a", 0, 0, 0.8124], ["Al", "9b", 0.1669, 0.8331, 0.3953], ["Al", "9b", 0.1665, 0.8335, 0.8965]], "relaxed_in": "r²SCAN", "starting_structure": "a calculated one from the Alexandria database", "slab": {"atoms": 36, "thickness_A": 13.6, "surface_cell": {"a": 5.33, "b": 9.23, "gamma": 106.8}}}, "values": {"mean_surface_energy_J_per_m2": 1.52, "work_function_eV": [3.78, 3.97], "mean_tensile_surface_stress_averaged_over_directions_N_per_m": 1.6, "outer_atoms_move_out_from_slab_middle_A": [{"Sc": -0.06}, {"Al": -0.18}]}, "ground_state": {"method": "r²SCAN", "program": "dft", "energy_above_hull_meV_per_atom": 0, "magnetic_order": "none"}, "notes_on_the_results": {"notes": ["Another cut of this face gives 1.55 J/m², as the mean of its two sides."]}, "run_times": {"this_property": ["The learned potential PET-OMat, first guess at the structure, which DFT may not use (12 atoms): 7 s on 4 vCPUs (AMD EPYC).", "The learned potential PET-OMat, screening and relaxations of candidate slabs, 3 runs (at most 112 atoms): from 59 s (1 face) to 4.1 min (12 faces) on 16 vCPUs (AMD EPYC), summing to 7.0 min.", "r²SCAN relaxation in a fixed cell, 5 runs (cell with vacuum): from 13 s (24 atoms, 49 k-points, 4 steps) to 1.9 min (72 atoms, 16 k-points, 5 steps) on 16 vCPUs, summing to 4.2 min.", "r²SCAN single point, 9 runs: from 18 s (24 atoms, 121 k-points, cell with vacuum) to 2.5 min (72 atoms, 36 k-points, cell with vacuum) on 16 vCPUs (Intel Xeon), summing to 9.1 min.", "Together these used 5.4 vCPU-hours.", "These runs were for 5 cuts of its faces together."]}}